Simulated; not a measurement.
{"formula": "NbS2BrCl", "space_group": "P-1", "property": "effective masses", "method": {"name": "r²SCAN+rVV10 without spin–orbit coupling or phonons, as the bare bands' conductivity masses, averaged over each edge's carriers at 300 K", "program": "The DFT code and BoltzTraP2 26.3.1", "known_error": "In our tests against HSE06 with spin–orbit coupling, r²SCAN's mean masses were 8% off for the electrons of 12 semiconductors and 13% off for the holes of nine, which were mostly too light."}, "notes": ["A carrier's mass is the harmonic mean over directions.", "The distance to the next band is the least at one k-point, among the states within 0.1 eV of the edge.", "Coordinates of k are in the reciprocal axes of the conventional cell.", "The remaining notes are on the crystal's structure and ground state.", "The gap in r²SCAN+rVV10 is typically 20 to 30% too narrow, by our tests."], "structure": {"cell": {"a": 6.403, "b": 6.444, "c": 7.22, "alpha": 64.83, "beta": 87.6, "gamma": 61.17}, "sites": [["Nb", "2i", 0.2454, 0.1228, -0.0007], ["S", "2i", 0.4245, 0.1594, 0.6818], ["S", "2i", 0.4685, 0.7967, 0.8636], ["Br", "2i", 0.0337, 0.663, 0.7564], ["Cl", "2i", 0.1413, 0.7639, 0.2222]], "relaxed_in": "r²SCAN+rVV10", "starting_structure": "a calculated one, made by putting other elements into a structure from the Materials Project or the Crystallography Open Database and relaxing it with the learned potential PET-OMat"}, "values": {"electron_mass_mₑ": 1.6, "electron_masses_by_direction_mₑ": {"at 10° from b": 0.83, "at 14° from the normal to the bc plane": 1.7, "at 5° from the normal to the ab plane": 10}, "electron_mass_within_layers_mₑ": 1.1, "electron_density_of_states_mass_mₑ": 2.6, "effective_density_of_conduction_states_at_300_K_per_cm3": 1.1e+20, "conduction_bottom_at": "zone-boundary point k = (0.5, 0, −0.5)", "distance_to_the_next_conduction_band_eV": 0.43, "hole_mass_mₑ": 2.5, "hole_masses_by_direction_mₑ": {"at 5° from c": 1.1, "at 24° from the normal to the bc plane": 4.2, "at 16° from [110]": 14}, "hole_mass_within_layers_mₑ": 4.1, "hole_density_of_states_mass_mₑ": 4.7, "effective_density_of_valence_states_at_300_K_per_cm3": 2.6e+20, "valence_top_at": "near k = (−0.31, 0.11, 0.51)", "distance_to_the_next_valence_band_eV": 0.8}, "ground_state": {"method": "r²SCAN+rVV10", "program": "dft", "energy_above_hull_meV_per_atom": 1, "magnetic_order": "none"}, "notes_on_the_results": {"notes": ["The valence band comes within 0.02 eV of its top at the zone-boundary point k = (0.5, 0, −0.5) too."]}, "run_times": {"this_property": ["r²SCAN+rVV10 single point with band energies, 5 runs (10 atoms, 48 k-points): from 7 s (bands at 148 k-points) to 15 s (bands at 320 k-points) on 16 vCPUs (Intel Xeon), summing to 49 s.", "r²SCAN+rVV10 single point with band energies (10 atoms, 48 k-points, bands at 1 k-point): 8 s on 4 vCPUs (Intel Xeon).", "BoltzTraP2, band interpolation and Boltzmann transport (10 atoms, 3 bands, 667 irreducible k-points): 9 s on 4 vCPUs (AMD EPYC).", "Together these used 14 vCPU-minutes."]}}